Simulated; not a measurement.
{"formula": "MgRh4Ga3", "space_group": "R-3m", "property": "phonon-limited electrical resistivity", "method": {"name": "Harmonic phonons and their coupling to the electrons by linear response in r²SCAN, without spin–orbit coupling, and then the Boltzmann equation, whose result our own script scales to the converged plasma energy", "program": "dft", "known_error": "In our tests it gave 0.35 to 1.6 times the measured resistivities of 37 compounds, and typically 0.85 times."}, "notes": ["The mesh of phonons stands for a supercell 12 Å wide. The electrons' smearing of 0.4 eV, with which the phonons were calculated, can hide a weak charge-density wave. For the sums over the Fermi surface, the phonons and their coupling were interpolated onto a much denser mesh.", "The resistivity that is given without an axis is the inverse of the conductivity's mean over directions, the mean free path is a mean too, and the plasma energy a root mean square.", "The wire is a square one along the best of three directions at right angles, whose walls scatter every electron diffusely. Wires in other directions may differ: in our two tests on cubic metals, they gave up to 7% more in NiAl, and about twice as much in ReO₃.", "In our tests on 20 superconductors, λ in r²SCAN was typically 1.5 times the value inferred from experiment."], "caution": "Some of these results are doubtful; see the notes after them.", "values": {"resistivity_300K_microohm_cm": 4.4, "resistivity_by_axis_300K_microohm_cm": {"a": 4.3, "c": 4.6}, "resistivity_rise_300K_percent_per_K": 0.37, "resistivity_77K_microohm_cm": 0.64, "resistivity_of_8nm_wire_along_best_of_three_axes_300K_microohm_cm": 25, "current_weighted_mean_free_path_300K_nm": 53, "drude_lifetime_300K_fs": 51, "electronic_thermal_conductivity_by_wiedemann_franz_300K_W_per_m_K": 170, "plasma_energy_eV": 4.7, "plasma_energy_by_axis_eV": {"a": 4.7, "c": 4.5}, "root_mean_square_fermi_speed_1e6_m_per_s": 0.71, "states_of_both_spins_at_fermi_level_per_eV_per_atom": 0.22, "electron_phonon_coupling_lambda": 0.07, "transport_electron_phonon_coupling": 0.09, "phonon_energy_below_which_half_of_the_transport_coupling_lies_meV": 18, "phonon_energy_below_which_half_of_the_resistivity_at_77K_lies_meV": 17}, "structure": {"cell": {"a": 4.265, "c": 20.843}, "sites": [["Mg", "3a", 0, 0, 0], ["Rh", "6c", 0, 0, 0.1282], ["Rh", "6c", 0, 0, 0.3784], ["Ga", "3b", 0, 0, 0.5], ["Ga", "6c", 0, 0, 0.2533]], "relaxed_in": "r²SCAN", "starting_structure": "a guess, made by putting other elements into another crystal's structure, and relaxing or resizing it with learned potentials"}, "ground_state": {"method": "r²SCAN", "program": "dft", "energy_above_hull_meV_per_atom": 0, "magnetic_order": "none"}, "notes_on_the_results": {"notes": ["The density of states is averaged over much less than 0.1 eV, and a mean over that range differs from it.", "In μΩ cm, the resistivity is 1207 times the transport coupling, λ_tr, over the square of the plasma energy in eV, times 0.95 for how fully 300 K excites the phonons, and times 0.90 for the rest: the current favours the states that scatter least, and the bands change within kT of the Fermi level. The rise with temperature and the value at 77 K are by Ziman's formula, which at 77 K lay 10 to 80% above the full Boltzmann equation in our tests.", "The mean free path isn't scaled to the converged plasma energy, and its convergence with the mesh for the Fermi surface wasn't checked. With an eighth of the points on the mesh for the Fermi surface, the resistivity comes out within 1%, and the wire's differs by under 1%. The density of states on the mesh for the Fermi surface is 3% above the converged one, so λ is probably about as much too high. The figure that is given for the states at the Fermi level is the converged one, and not the mesh's. The phonons' own mesh wasn't refined. At q = (0, 0, 1.5) and q = (0.5, 0, 0.5) in the reciprocal axes of the cell that is given, where a distortion would double the primitive cell, the phonons are merely interpolated, so an instability there could be missed."]}, "run_times": {"this_property": ["r²SCAN single point, 2 runs (8 atoms): 8 s (108 k-points) and 22 s (864 k-points) on 4 vCPUs (Intel Xeon).", "r²SCAN relaxation (8 atoms, 392 k-points, 3 steps): 18 s on 4 vCPUs (Intel Xeon).", "r²SCAN DFPT electron–phonon coupling with its ground state, Boltzmann resistivity and Eliashberg equations (8 atoms, 432 k-points, 16-point q-mesh, 8,192-point fine k- and q-mesh): 9.7 min on 60 vCPUs (Intel Xeon).", "Together these used 9.8 vCPU-hours."]}}